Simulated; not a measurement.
{"material": "amorphous SiO₂/largely crystalline HfO₂ with an oxide layer of 75% Ho and 25% U", "family": "dipole layers between amorphous silica and largely crystalline hafnia", "design": {"dopant": "U", "codopant": "Ho", "share": 75}, "added_cations_1e14_per_cm2": {"Ho": 5.44, "U": 1.81}, "method": "Learned potentials made this structure. NEP89 quenched the two films, and PET-MAD relaxed them, and then, with every mass set to 25 u, melted the middle of the stack at 5000 K, held it at 3200 K for 4.5 ps, cooled it to 1400 K in 9 ps and then to 100 K, and relaxed it. r²SCAN in our DFT code at 500 eV (PAW, Γ point, dipole correction) then relaxed it for up to 12 steps, towards 0.12 eV/Å. Atoms tagged 0 stayed where the potentials put them, and those tagged 2 moved as one body. The undoped stacks' and crystalline oxides' values were calculated beforehand in our DFT code, with the same PAW files. A threshold shift is the vacuum step of a blank, which is the same stack with a layer of HfO₂, less this stack's. The learned potential is poor for open 4f shells, so it melted Y in place of Ho, and only the DFT relaxation tells the two apart. There Ho is trivalent, with its 4f electrons held in the core, so their levels are left out of the gap.", "check_against_measurements": "This method missed its check: for six elements, differences between mean shifts were 0.32 V off, where 0.25 was allowed and predicting no change gives 0.44. That supports a large change's direction, and not its size. The other quantities are unchecked. No measured shift was compared for Ho. No measured shift was compared for U.", "limits": "There is no silicon channel, gate metal or fixed charge, and the layer was put at the interface by hand. The potentials have no explicit long-range electrostatics. PET-MAD's energies favour large dipoles more than r²SCAN's do, so it probably exaggerates differences between layers. The slab's free faces can set its gap. The melt's height is fixed by an assumed volume for each oxide, which the added thickness mostly repeats.", "note": "This is one small glass. Its step scatters from glass to glass by 0.6 to 1.2 V, depending on the layer, so only the mean of many is a prediction. A state's shares are as our DFT code divides it among the atoms, and another division would give other shares.", "caution": "Some of these results are doubtful; see the notes after them.", "zero_of_the_shifts": "The blank only adds HfO₂ to HfO₂, which should shift nothing, yet its vacuum step lies 0.26 ± 0.05 V from that of the stack with no layer, for an unknown cause. So the zero of these shifts is unsure by about that much, and those from the blank were mostly more negative than the measured ones. This layer's mean shift is negative from the blank and positive from the stack with no layer, so the calculation doesn't show which way it moves a threshold.", "threshold_shift_of_all_cells_V": {"mean": -0.225, "standard_error": 0.073, "cells": 126, "mean_from_the_stack_with_no_layer": 0.042}, "r2SCAN": {"vacuum_step_hafnia_less_silica_eV": -1.476, "slab_gap_eV": 1.805, "highest_filled_state_shares": {"O": 0.94, "Si": 0.03, "Hf": 0.0, "Ho": 0.02, "U": 0.0}, "lowest_empty_state_shares": {"O": 0.1, "Si": 0.0, "Hf": 0.0, "Ho": 0.0, "U": 0.9}, "threshold_shift_V": 0.111, "largest_force_left_eV_per_angstrom": 0.144, "dopants": {"Ho": {"effective_coordination_number": 5.58, "oxygen_bond_angstrom": 2.266, "share_of_its_oxygens_on_Si": 0.5, "share_of_its_oxygens_on_Hf": 0.43}, "U": {"effective_coordination_number": 4.78, "oxygen_bond_angstrom": 2.032, "share_of_its_oxygens_on_Si": 0.36, "share_of_its_oxygens_on_Hf": 0.45}}, "Si_O_Si_bridges": 41, "oxygens_on_one_Si": 14, "O_O_bonds": 0}, "structure_from_the_learned_potentials": {"cell_angstrom": [10.5, 10.5, 30.0], "elements": "O O O O O Si Si O Si Si Si Si O O O O O O Si O O O Si O Si Si O Si Si O O O O O O Si O O O O Si O O O O Si Si Si O O O Si Si Si O O O O O O O Si O O O Si O O Si Si O O Hf O O O Hf Hf O O O O Hf O O Hf O O Hf O Hf O O O Hf O O O O O Hf Hf O O O O O O O Hf O O O O O O O Hf Hf Hf Hf O O O O O Hf O O Hf Hf O O Hf Hf O O Hf Hf O Hf Hf O O O Ho O O O O Ho Ho O O Ho O O O O Ho O O O U Ho U O", "tags": "00011101110100101100001110110011101000110001010010101100001001111000111112211211212111211122221112222112222221121112112221112222221211211211122111111111111111111111111", "positions_angstrom": [[0.65, 7.372, 8.951], [7.923, 1.244, 9.18], [8.606, 9.774, 6.167], [10.123, 2.659, 17.109], [1.234, 1.184, 11.906], [7.327, 5.557, 10.136], [7.054, 9.508, 6.609], [5.83, 4.986, 10.205], [8.608, 2.74, 9.454], [5.144, 4.329, 11.553], [3.577, 5.791, 7.542], [2.357, 4.982, 15.892], [9.646, 9.429, 8.474], [1.666, 3.479, 5.615], [9.458, 7.574, 10.741], [0.365, 2.667, 7.713], [3.887, 4.476, 15.495], [4.625, 8.762, 11.518], [6.63, 6.561, 7.345], [2.725, 1.775, 7.236], [2.504, 6.864, 6.942], [7.392, 6.573, 8.789], [2.397, 0.316, 12.754], [0.102, 9.76, 10.708], [6.405, 1.942, 12.635], [6.426, 0.661, 8.917], [5.356, 0.318, 10.022], [8.895, 6.987, 12.161], [10.016, 9.482, 6.906], [9.395, 3.806, 5.842], [9.966, 2.082, 10.257], [7.525, 6.363, 11.509], [4.561, 6.841, 16.715], [0.58, 0.2, 6.723], [3.784, 0.713, 12.032], [1.262, 1.297, 7.726], [8.175, 3.65, 8.155], [7.003, 2.709, 5.916], [8.354, 4.107, 10.431], [3.566, 4.454, 11.338], [0.353, 3.848, 6.566], [1.536, 0.612, 9.155], [5.041, 6.431, 7.633], [2.464, 0.828, 14.28], [3.737, 4.37, 6.796], [3.305, 7.986, 12.143], [5.783, 1.675, 6.225], [3.136, 2.977, 6.231], [7.891, 2.53, 12.846], [4.432, 2.27, 5.498], [10.278, 0.049, 16.844], [7.929, 3.869, 6.568], [2.442, 5.361, 10.57], [0.555, 0.781, 10.474], [6.676, 9.743, 8.182], [6.801, 7.912, 6.44], [5.627, 1.62, 7.859], [6.175, 0.134, 5.783], [3.831, 7.197, 13.457], [0.434, 5.36, 7.183], [0.163, 8.031, 6.49], [10.23, 8.509, 9.715], [2.608, 6.924, 11.146], [5.646, 2.778, 11.46], [2.262, 9.201, 12.519], [0.928, 6.899, 7.396], [2.892, 5.455, 8.973], [7.207, 5.324, 6.458], [5.034, 10.328, 11.507], [10.482, 3.594, 15.861], [1.059, 4.628, 10.895], [6.758, 10.128, 20.279], [10.385, 1.325, 18.59], [1.613, 0.32, 22.489], [10.358, 8.425, 24.499], [6.19, 2.325, 16.555], [6.986, 6.571, 19.0], [3.36, 1.736, 22.973], [8.8, 7.702, 19.192], [0.028, 4.679, 20.114], [6.862, 0.366, 24.444], [3.496, 10.048, 20.388], [10.358, 6.985, 22.976], [1.848, 6.141, 14.943], [8.261, 5.04, 18.986], [8.672, 3.539, 20.279], [5.109, 8.099, 22.686], [2.738, 1.128, 16.964], [3.274, 1.056, 19.041], [5.208, 7.987, 18.908], [5.11, 9.572, 24.074], [8.621, 5.571, 22.49], [3.36, 0.367, 24.446], [8.607, 8.097, 22.688], [4.941, 3.685, 20.504], [3.416, 7.549, 20.906], [5.862, 8.182, 14.972], [6.856, 8.425, 24.502], [5.109, 2.851, 22.682], [6.861, 5.616, 24.445], [5.11, 4.322, 24.073], [1.567, 3.535, 20.589], [4.871, 0.008, 18.082], [10.363, 5.616, 24.449], [3.36, 5.617, 24.447], [3.361, 8.427, 24.5], [8.621, 0.319, 22.49], [1.612, 5.569, 22.49], [10.362, 0.365, 24.447], [8.81, 8.998, 17.528], [1.653, 2.435, 18.953], [8.61, 2.848, 22.687], [10.404, 8.51, 21.13], [10.286, 2.13, 20.782], [1.462, 10.352, 18.965], [1.609, 8.098, 22.689], [8.863, 7.95, 13.412], [1.741, 8.806, 20.388], [3.358, 6.987, 22.975], [6.857, 6.986, 22.976], [1.61, 9.572, 24.075], [2.098, 5.263, 17.474], [6.845, 3.114, 20.993], [1.605, 3.53, 15.534], [5.115, 0.324, 22.489], [10.362, 3.175, 24.497], [8.61, 9.571, 24.075], [6.858, 3.176, 24.498], [1.613, 2.848, 22.685], [1.612, 4.321, 24.074], [8.511, 9.071, 20.687], [3.362, 3.176, 24.499], [8.336, 2.119, 18.914], [6.534, 1.266, 18.144], [6.859, 1.738, 22.974], [7.19, 10.162, 17.023], [10.128, 7.754, 16.797], [8.613, 4.321, 24.074], [5.151, 8.988, 20.638], [6.893, 7.521, 20.895], [5.469, 8.754, 16.912], [10.361, 1.735, 22.973], [5.111, 5.572, 22.488], [3.132, 4.691, 20.252], [4.955, 2.386, 18.997], [3.937, 2.265, 15.422], [9.239, 10.178, 19.169], [3.464, 9.199, 16.179], [5.628, 2.235, 14.037], [0.899, 8.969, 14.826], [10.342, 6.93, 14.759], [10.449, 6.039, 18.254], [7.213, 7.609, 17.287], [9.683, 3.225, 14.503], [7.423, 3.28, 14.993], [6.682, 5.289, 15.455], [5.577, 4.993, 12.971], [10.016, 5.117, 16.232], [5.5, 5.249, 19.361], [3.534, 6.347, 18.797], [1.569, 7.467, 18.995], [9.731, 5.704, 12.777], [3.339, 2.183, 20.926], [5.177, 6.295, 14.728], [10.029, 3.687, 12.212], [1.696, 9.977, 16.191], [6.336, 0.33, 12.339]]}, "structure_after_r2SCAN": {"cell_angstrom": [10.5, 10.5, 30.0], "elements": "O O O O O Si Si O Si Si Si Si O O O O O O Si O O O Si O Si Si O Si Si O O O O O O Si O O O O Si O O O O Si Si Si O O O Si Si Si O O O O O O O Si O O O Si O O Si Si O O Hf O O O Hf Hf O O O O Hf O O Hf O O Hf O Hf O O O Hf O O O O O Hf Hf O O O O O O O Hf O O O O O O O Hf Hf Hf Hf O O O O O Hf O O Hf Hf O O Hf Hf O O Hf Hf O Hf Hf O O O Ho O O O O Ho Ho O O Ho O O O O Ho O O O U Ho U O", "tags": "00011101110100101100001110110011101000110001010010101100001001111000111112211211212111211122221112222112222221121112112221112222221211211211122111111111111111111111111", "positions_angstrom": [[0.65, 7.372, 8.951], [7.923, 1.244, 9.18], [8.606, 9.774, 6.167], [10.026, 2.569, 16.84], [1.303, 1.147, 11.883], [7.34, 5.55, 10.118], [7.054, 9.508, 6.609], [5.861, 4.927, 10.107], [8.614, 2.736, 9.448], [5.158, 4.241, 11.417], [3.577, 5.791, 7.542], [2.45, 4.944, 15.687], [9.646, 9.429, 8.474], [1.666, 3.479, 5.615], [9.405, 7.581, 10.692], [0.365, 2.667, 7.713], [4.0, 4.468, 15.346], [4.723, 8.741, 11.548], [6.63, 6.561, 7.345], [2.725, 1.775, 7.236], [2.504, 6.864, 6.942], [7.392, 6.573, 8.789], [2.454, 0.272, 12.719], [0.106, 9.747, 10.708], [6.525, 1.93, 12.605], [6.426, 0.661, 8.917], [5.38, 0.311, 10.04], [8.874, 7.0, 12.122], [10.016, 9.482, 6.906], [9.395, 3.806, 5.842], [9.978, 2.07, 10.254], [7.486, 6.37, 11.494], [4.793, 6.739, 16.518], [0.58, 0.2, 6.723], [3.872, 0.692, 12.08], [1.262, 1.297, 7.726], [8.175, 3.65, 8.155], [7.003, 2.709, 5.916], [8.38, 4.112, 10.425], [3.58, 4.258, 11.194], [0.353, 3.848, 6.566], [1.536, 0.612, 9.155], [5.041, 6.431, 7.633], [2.514, 0.736, 14.273], [3.737, 4.37, 6.796], [3.41, 7.95, 12.163], [5.783, 1.675, 6.225], [3.136, 2.977, 6.231], [8.01, 2.495, 12.834], [4.432, 2.27, 5.498], [10.462, 0.003, 16.658], [7.929, 3.869, 6.568], [2.495, 5.312, 10.562], [0.566, 0.768, 10.476], [6.676, 9.743, 8.182], [6.801, 7.912, 6.44], [5.627, 1.62, 7.859], [6.175, 0.134, 5.783], [3.93, 7.241, 13.522], [0.434, 5.36, 7.183], [0.163, 8.031, 6.49], [10.224, 8.508, 9.704], [2.773, 6.83, 11.193], [5.769, 2.732, 11.41], [2.329, 9.162, 12.444], [0.928, 6.899, 7.396], [2.892, 5.455, 8.973], [7.207, 5.324, 6.458], [5.113, 10.309, 11.529], [10.62, 3.56, 15.723], [1.083, 4.658, 10.896], [6.919, 10.275, 20.079], [10.459, 1.355, 18.392], [1.705, 0.552, 22.304], [10.449, 8.658, 24.314], [6.251, 2.192, 16.512], [7.109, 6.607, 18.843], [3.452, 1.969, 22.788], [8.914, 7.752, 19.003], [0.124, 4.772, 19.917], [6.953, 0.599, 24.259], [3.495, 10.152, 20.409], [10.45, 7.217, 22.791], [1.827, 5.858, 14.55], [8.367, 5.073, 18.82], [8.772, 3.592, 20.108], [5.2, 8.332, 22.501], [2.974, 1.067, 16.872], [3.331, 1.097, 18.984], [5.341, 7.929, 18.677], [5.201, 9.805, 23.889], [8.712, 5.804, 22.305], [3.451, 0.6, 24.261], [8.698, 8.33, 22.503], [5.032, 3.756, 20.305], [3.538, 7.643, 20.664], [6.101, 8.094, 14.82], [6.947, 8.658, 24.317], [5.201, 3.083, 22.497], [6.953, 5.848, 24.26], [5.202, 4.555, 23.888], [1.647, 3.626, 20.372], [4.979, -0.12, 18.325], [10.454, 5.849, 24.264], [3.452, 5.85, 24.262], [3.452, 8.66, 24.315], [8.712, 0.552, 22.305], [1.704, 5.802, 22.305], [10.454, 0.598, 24.262], [8.932, 8.994, 17.331], [1.706, 2.486, 18.737], [8.702, 3.081, 22.502], [10.495, 8.462, 20.902], [10.389, 2.249, 20.606], [1.572, 10.386, 18.799], [1.701, 8.33, 22.504], [8.931, 7.967, 13.37], [1.843, 8.831, 20.208], [3.45, 7.22, 22.79], [6.949, 7.219, 22.791], [1.702, 9.805, 23.89], [2.22, 5.439, 17.22], [6.932, 3.118, 20.777], [1.76, 3.418, 15.607], [5.206, 0.556, 22.304], [10.453, 3.408, 24.312], [8.702, 9.804, 23.89], [6.95, 3.409, 24.314], [1.704, 3.08, 22.501], [1.704, 4.554, 23.89], [8.616, 9.128, 20.489], [3.454, 3.408, 24.314], [8.443, 2.132, 18.779], [6.632, 1.209, 18.185], [6.951, 1.971, 22.789], [7.235, 10.138, 16.96], [10.188, 7.71, 16.606], [8.705, 4.554, 23.889], [5.225, 9.163, 20.258], [6.984, 7.684, 20.685], [5.642, 8.694, 16.72], [10.453, 1.967, 22.788], [5.203, 5.805, 22.303], [3.219, 4.77, 20.015], [5.031, 2.402, 18.845], [4.153, 2.296, 15.409], [9.376, 10.208, 18.965], [3.703, 9.149, 16.104], [5.776, 2.256, 14.006], [1.224, 8.779, 14.84], [10.43, 6.855, 14.614], [10.587, 6.105, 18.08], [7.374, 7.559, 17.098], [9.906, 3.243, 14.318], [7.654, 3.084, 15.016], [6.914, 5.094, 15.166], [5.504, 5.009, 12.8], [10.171, 5.072, 16.137], [5.613, 5.285, 19.186], [3.648, 6.395, 18.608], [1.701, 7.55, 18.752], [9.699, 5.706, 12.702], [3.401, 2.315, 20.741], [5.386, 6.214, 14.567], [10.06, 3.719, 12.135], [1.908, 9.945, 16.114], [6.427, 0.316, 12.341]]}, "notes_on_the_results": {"known_limit": "Where our DFT code holds a lanthanide's 4f shell in the core, it uses pslibrary's PAW files with an added f projector. That projector was set by agreement with VASP, so a repeat in VASP isn't wholly independent. "}, "run_times": ["melt and quench of 2 cells with the learned potential PET-MAD, 64 runs (167 atoms): 2,405 to 5,706 s each on 4 vCPUs (AMD EPYC, Intel Xeon).", "r²SCAN relaxation in our DFT code, 128 runs (167 atoms): 357 to 2,439 s each on 16 vCPUs (AMD EPYC, Intel Xeon).", "HSE06 single point in our DFT code, 4 runs (167 atoms): 671 to 1,507 s each on 16 vCPUs (AMD EPYC, Intel Xeon)."]}